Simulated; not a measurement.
{"formula": "Ti3TcZn2", "space_group": "P4/mmm", "property": "magnetic ground state among collinear orders", "method": {"name": "r²SCAN", "program": "dft", "known_error": "On metals with no moment on V to Ni or in an f shell in our tests, it told rightly whether a magnet has a net moment or is an antiferromagnet in 4 of 7, gave moments to 7 of 18 that have no magnetic order, and made weak magnets' moments several times too large. Its competing phases and elements may have used any of our builds. Put on one zero, their energies agreed within 0.13 meV per atom in nine of ten, but about one magnetic run in fifty ended in another state."}, "notes": ["The moments are spins alone, and a site's is that within a sphere whose radius is about 0.4 of its atom's shortest bond.", "A label such as Ti1 counts that element's sites, in the structure's order."], "caution": "Some of these results are doubtful; see the notes after them.", "values": {"magnetic_order": "antiferromagnetic", "kind_of_order_is_decided_in_this_method": false, "net_moment_μB_per_formula_unit": 0.0, "site_moments_μB": {"Ti1": [0.48, -0.48], "Ti2": [0.03, -0.03]}, "list_of_orders": [{"order": "the ground state's order (spins opposed in half of the Ti1–Ti1 pairs at 3.14 Å, all at 4.45 Å and none at 9.25 Å)", "energy_meV_per_magnetic_atom": -1.2}, {"order": "parallel spins (0.6 μB on Ti)", "energy_meV_per_magnetic_atom": 0}, {"order": "spins opposed in half of the Ti1–Ti1 pairs at 3.14 Å, all at 4.45 Å and all at 9.25 Å", "energy_meV_per_magnetic_atom": 1.5}, {"order": "spins opposed in 1/4 of the Ti1–Ti1 pairs at 3.14 Å, half at 4.45 Å and none at 9.25 Å", "energy_meV_per_magnetic_atom": 3.3}]}, "structure": {"cell": {"a": 3.149, "c": 9.2}, "sites": [["Ti", "1a", 0, 0, 0], ["Ti", "2g", 0, 0, 0.3425], ["Tc", "1d", 0.5, 0.5, 0.5], ["Zn", "2h", 0.5, 0.5, 0.1715]], "relaxed_in": "r²SCAN", "starting_structure": "a calculated one from the Open Quantum Materials Database"}, "ground_state": {"method": "r²SCAN", "program": "dft", "energy_above_hull_meV_per_atom": 5}, "notes_on_the_results": {"notes": ["By their coarse meshes of k-points, the list's energies can be several meV off.", "The magnetic order is undecided, since the lowest states are too close to rank with confidence. One of them has a net moment of 0.5 μB per formula unit, and the values are for another. Spins are opposed in half of the Ti1–Ti1 pairs at 3.15 Å and in all at 4.45 Å. The spins form alternating (100) layers, 3.1 Å apart. DFT often gives a metal weak moments that the real one lacks, so this one's may not be real.", "This is the lowest state found from nine collinear starts. The list's distances and energies, per magnetic atom, are from rougher runs with fewer k-points, on the structure relaxed from parallel spins. With the two compared states relaxed and with the full k-points, this state lies 3.9 meV per magnetic atom below parallel spins. The list leaves out further states, from +12.1 up. The atoms that count as magnetic here are 1/3 of the Ti.", "In its magnetic order, a distortion strains the crystal by up to 0.3%, which is averaged out in the structure that is given."]}}